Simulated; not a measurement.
{"formula": "BaSO4", "space_group": "Pnma", "property": "relaxed structure and ground state", "method": {"name": "PBE", "program": "VASP 6.6.1", "in_general": "The crystal is relaxed with density functional theory in VASP, a plane-wave PAW code, using PBE, a GGA functional, with spin. DFT starts from a learned potential's guess (PET-MAD or PET-OMat) where that lies near the starting structure, and from the starting structure too where the guess goes far. A few collinear magnetic orders are tried wherever a moment survives, and the relaxation keeps the starting symmetry unless such an order lowers it. All this is at 0 K, for perfectly ordered crystals, without zero-point energy, spin–orbit coupling, a Hubbard U or long-range dispersion forces. VASP gives the energies, forces and stresses, and our own optimiser moves the atoms and the cell, with the stress corrected for the finite cutoff."}, "values": {"volume_Å3_per_atom": 15.08, "density_g_per_cm3": 4.28, "formation_energy_eV_per_atom": -2.235, "band_gap_eV": 6.02, "least_direct_gap_eV": 6.08, "magnetic_order": "none"}, "structure": {"cell": {"a": 8.984, "b": 5.548, "c": 7.259}, "sites": [["Ba", "4c", 0.1857, 0.25, 0.1568], ["S", "4c", 0.0621, 0.25, 0.6899], ["O", "4c", 0.1827, 0.25, 0.5485], ["O", "4c", 0.4115, 0.25, 0.8925], ["O", "8d", 0.0802, 0.0305, 0.8105]], "relaxed_in": "PBE", "starting_structure": "a measured one from the Crystallography Open Database", "before_relaxation": {"space_group": "Pnma", "cell": {"a": 8.881, "b": 5.454, "c": 7.157}, "sites": [["Ba", "4c", 0.1845, 0.25, 0.1584], ["S", "4c", 0.0625, 0.25, 0.691], ["O", "4c", 0.1824, 0.25, 0.5501], ["O", "4c", 0.412, 0.25, 0.8927], ["O", "8d", 0.0806, 0.0301, 0.8111]]}}, "measured": ["Measured at 293 K: a = 8.881 Å, b = 5.454 Å and c = 7.157 Å (Paulsen et al., Zeitschrift für Kristallographie - New Crystal Structures, 2023; COD 8107510). The relaxed volume is 4.4% larger. In the measured cell, the relaxed fractional coordinates put every atom within 0.02 Å of its measured place."], "notes_on_the_results": {"notes": ["Relaxed BaSO₄: space group Pnma, 24 atoms in the primitive cell, 15.08 Å³ per atom, 4.28 g/cm³", "Neighbours: Ba has 12 O at 2.79 to 3.37 Å. S has 4 O (1 at 1.48, 1 at 1.49 and 2 at 1.51 Å). O1 has 1 S at 1.49 Å and 3 Ba (1 at 2.84 and 2 at 3.12 Å). O2 has 1 S at 1.48 Å and 3 Ba (1 at 2.79 and 2 at 3.37 Å). O3 has 1 S at 1.51 Å and 3 Ba (1 at 2.84, 1 at 2.86 and 1 at 2.95 Å). The shortest Ba–S distance is 3.57 Å.", "Formation energy: −2.235 eV per atom, from bcc Ba (space group Im-3m), orthorhombic S₈ (space group Fddd) and O₂ molecules.", "Magnetism: no moments survive from a start with parallel spins.", "Band gap (PBE): 6.02 eV, indirect, from a point near k = (0, 0, 0.33) to Γ. At their nearest, the two edges' k-points lie 0.29 Å⁻¹ apart. The least direct gap is 6.08 eV, at Γ. Here k is in the reciprocal axes of the conventional cell."]}, "run_times": {"this_calculation": ["The learned potential PET-MAD, first guess at the structure, which DFT may not use (24 atoms): 11 s on 4 vCPUs (Intel Xeon).", "VASP, PBE single point, 2 runs (24 atoms): 70 s (18 k-points, spin-polarised, light settings) and 87 s (60 k-points) on 32 vCPUs.", "The learned potential PET-OMat, finite-difference Hessian to precondition DFT's relaxation (24 atoms): 11 s on 4 vCPUs (AMD EPYC).", "VASP, PBE relaxation (24 atoms, 18 k-points, 3 steps): 3.4 min on 32 vCPUs (AMD EPYC).", "VASP, PBE single point with band energies (24 atoms, 24 k-points, bands at 78 k-points): 3.9 min on 32 vCPUs (AMD EPYC).", "Together these used 5.3 vCPU-hours."]}}